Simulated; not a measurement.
{"film": "amorphous In–Ga–Zn oxide (In:Ga:Zn = 3:2:1)", "defect": "an oxygen vacancy", "method": "Plane-wave PAW DFT in VASP 6.6.1, with the potentials In_d, Ga_d_GW, Zn, O and H, at 450 eV, in a periodic amorphous cell of about 72 metal atoms, made self-consistent at the one k-point (¼, ¼, ¼). Each run begins with a rough one in PBEsol, which in a charged cell gives a BRMIX warning, as it starts from neutral atoms. Every run is a single point at a structure that r²SCAN relaxed in our DFT code, in a cell that a learned potential had quenched. A defect's structure is a minimum from a search about one site. It needn't be the lowest there, nor its charge the stable one. The cell has one defect for about 100 O, and a uniform background cancels any charge. Its O are matched to the perfect film's by the least movement, which also names any vacant site, and a distance from the defect is from the nearest of that site and its H. r²SCAN and LAK are meta-GGAs, and HSE06 is a screened hybrid. A hyperfine coupling, as ESR or ENDOR sees it, is between the cell's one unpaired electron and a nucleus, with the atoms at rest, scalar relativity and no spin–orbit coupling. It has an isotropic (Fermi contact) part and a dipolar one, and its principal values include both. The core's polarisation is included for O, and left out for the metals. The nuclear g-factors are 5.586 for ¹H, −0.758 for ¹⁷O, 1.231 for ¹¹⁵In, 1.344 for ⁶⁹Ga and 0.350 for ⁶⁷Zn, from PySCF's table. An atom's spin is that within its own sphere, so the atoms' spins add up to less than one, and H's small sphere holds only about 37% of a neutral H atom's. The spread is the share of the atoms over which the spin lies, by the participation ratio of their spins' sizes. The pattern's standard deviation is that in field of all the ESR lines together, resolved splittings included, from the couplings of all the cell's In, Ga and H, taken as those isotopes, over all directions, at a g of 2 and in a much greater field. It isn't one line's width, and where one nucleus gives most of it, ESR may see separate lines. In, Ga and Zn count as bonded to O within 2.65, 2.35 and 2.5 Å, and to H within 2.45, 2.2 and 2.25, and H to O within 1.3.", "film's_making": "The film is modelled by 8 cubic, periodic and stoichiometric cells of 174 atoms, with no surface and no hydrogen of their own. A learned potential cooled each from a melt, at 10 K/ps from 1,900 to 700 K, at no pressure. r²SCAN relaxed the cells to zero pressure, though a cube keeps a shear stress of about 1 GPa, and aged them: it put a vacancy (neutral, and +2) or a proton at each O, or a hydride beside each metal atom, relaxed, undid that and relaxed again, and kept any form that was over 0.04 eV lower with no O–O or metal–metal bond. A wider search can still find lower ones. A sputtered or ALD film isn't made so, and its structure may differ.", "known_errors": "Such a form is almost never the stable one, and many sites have none. Of about 2,100, 99% lay over the mean of the two neighbouring charges in HSE06, and a neutral H atom by 1.7 to 3.2 eV. In eight small radicals in r²SCAN, each element's largest principal values were on average within 3% of those of PySCF with all electrons. In another, whose spin lies in a p orbital of O, r²SCAN's isotropic part there was 50% too large, and HSE06's 4%. At a Zn with spin in its d shell, the core's term that is left out can exceed the isotropic coupling. In six defects' cells in r²SCAN, four k-points moved the largest isotropic coupling by at most 3%, though in three the gap closed, so a larger cell, which wasn't tried, might not hold the electron so. LAK's and HSE06's values are at r²SCAN's structure, and would differ at their own. No second code has repeated a film.", "lab_check": "Against the largest principal values at ten nuclei, of interstitial Zn in ZnSe, H in CaF₂, muonium in MgO and the radicals ZnH, GaO and InO, HSE06's median miss was 5%, with eight within 30%, which passes our bars of 15% and three quarters. r²SCAN's was 5%, and LAK's 6%. But the only Ga and In among them, in GaO and InO, were 46 and 68% too small in HSE06, 30 and 44% in r²SCAN, and 10 and 12% in LAK. We found no measured coupling of a vacancy, or in a film.", "series": "Hyperfine couplings: oxygen vacancies in amorphous In–Ga–Zn oxide (In:Ga:Zn = 3:2:1)", "cell": {"name": "cell 6, site 108", "atoms_with_no_defect": "In36 Ga24 Zn12 O102", "side_Å": 13.09, "film's_density_g/cm³": 6.15}, "charge": "+1", "metals_about_the_vacant_site_in_the_perfect_film": "InGa2", "atoms_within_4_Å_of_the_defect_or_described_below,_by_their_numbers_in_this_cell,_xyz_in_Å": "the vacant site: 0.00 0.00 0.00; Ga 41: 0.32 1.74 0.16; Ga 58: 0.44 -1.20 1.64; O 113: 0.88 -1.84 -1.21; O 122: -1.64 0.67 -1.93; In 17: 0.01 -0.50 -2.60; O 139: -1.18 -0.86 2.34; O 72: -0.40 2.28 1.74; O 76: 2.09 2.13 0.08; O 147: 2.11 -0.68 2.10; O 128: -0.22 2.89 -1.23; Ga 49: -3.12 0.03 -1.06; O 109: 1.58 0.92 -2.77; O 93: -3.35 0.48 0.71; O 170: 0.94 -2.99 1.47; Zn 61: 0.15 -3.55 -0.46; O 168: -3.01 -1.81 -0.76; In 34: -2.44 1.80 2.02; Ga 55: -1.76 2.58 -2.14; In 24: -2.81 -2.05 1.54; Ga 36: 2.58 -2.18 -2.04; In 23: 3.22 1.59 -1.70; In 33: 1.18 4.37 -1.59; In 35: 2.52 3.59 1.57", "about_this_form": ["In r²SCAN this form's highest filled level lies over the conduction edge or within 0.6 eV of it, so in a larger cell the band may take its electrons."], "electrons": "one more than O²⁻, OH⁻, H⁻ and H₂ need", "spin's_spread": {"r²SCAN": 0.047, "LAK": 0.046, "HSE06": 0.038}, "atom_with_the_most_spin_in_its_sphere": {"r²SCAN": "Ga 41", "LAK": "Ga 41", "HSE06": "Ga 41"}, "nuclei,_which_are_any_H_and_the_atoms_with_the_most_spin_or_contact_density": [{"nucleus": "⁶⁹Ga of atom 41", "neighbours": "O at 1.82, 1.82 and 1.87 Å; nearest metal In at 3.20 Å", "from_the_defect_Å": 1.78, "in_the_perfect_film": "O at 1.82, 1.82, 1.85 and 1.87 Å; nearest metal Ga at 3.15 Å", "moved_from_there_Å": 0.07, "spin_in_s,_p_and_d": {"r²SCAN": "0.084 0.092 0.005", "LAK": "0.087 0.091 0.004", "HSE06": "0.088 0.096 0.008"}, "isotropic_coupling_MHz": {"r²SCAN": 1629, "LAK": 1699, "HSE06": 1682}, "principal_values_MHz": {"r²SCAN": [1571, 1571, 1746], "LAK": [1635, 1636, 1826], "HSE06": [1620, 1621, 1805]}}, {"nucleus": "¹⁷O of atom 72", "neighbours_(and_how_many_O_each_metal_has)": "Ga at 1.82 Å (3 O), In at 2.12 Å (5 O), In at 2.24 Å (6 O)", "from_the_defect_Å": 2.9, "in_the_perfect_film": "Ga at 1.82 Å (4 O), In at 2.12 Å (5 O), In at 2.22 Å (6 O)", "moved_from_there_Å": 0.06, "spin_in_s,_p_and_d": {"r²SCAN": "0.006 0.056 0.000", "LAK": "0.006 0.062 0.000", "HSE06": "0.007 0.056 0.000"}, "isotropic_coupling_MHz": {"r²SCAN": -56.1, "LAK": -57.4, "HSE06": -57.9}, "principal_values_MHz": {"r²SCAN": [-44.3, -45.2, -79.0], "LAK": [-45.5, -46.4, -80.2], "HSE06": [-45.6, -46.8, -81.2]}}, {"nucleus": "⁶⁹Ga of atom 58", "neighbours": "O at 1.80, 1.80 and 1.87 Å; nearest metal In at 2.99 Å", "from_the_defect_Å": 2.08, "in_the_perfect_film": "O at 1.85, 1.85, 1.88 and 1.91 Å; nearest metal In at 3.03 Å", "moved_from_there_Å": 0.22, "spin_in_s,_p_and_d": {"r²SCAN": "0.018 0.023 0.008", "LAK": "0.017 0.021 0.009", "HSE06": "0.018 0.024 0.009"}, "isotropic_coupling_MHz": {"r²SCAN": 344, "LAK": 335, "HSE06": 329}, "principal_values_MHz": {"r²SCAN": [325, 328, 379], "LAK": [314, 316, 375], "HSE06": [309, 312, 366]}}, {"nucleus": "¹⁷O of atom 76", "neighbours_(and_how_many_O_each_metal_has)": "Ga at 1.82 Å (3 O), In at 2.14 Å (6 O), In at 2.17 Å (6 O)", "from_the_defect_Å": 2.98, "in_the_perfect_film": "Ga at 1.82 Å (4 O), In at 2.11 Å (6 O), In at 2.16 Å (5 O)", "moved_from_there_Å": 0.09, "spin_in_s,_p_and_d": {"r²SCAN": "0.005 0.036 0.000", "LAK": "0.005 0.041 0.000", "HSE06": "0.005 0.035 0.000"}, "isotropic_coupling_MHz": {"r²SCAN": -40.8, "LAK": -41.9, "HSE06": -42.2}, "principal_values_MHz": {"r²SCAN": [-33.2, -33.5, -55.9], "LAK": [-33.8, -34.0, -57.8], "HSE06": [-34.5, -34.8, -57.4]}}, {"nucleus": "¹¹⁵In of atom 33", "neighbours": "O at 2.05, 2.06, 2.07 and 2.08 Å; nearest metal Zn at 3.11 Å", "from_the_defect_Å": 4.8, "in_the_perfect_film": "O at 2.06, 2.07, 2.09, 2.13 and 2.40 Å; nearest metal Zn at 3.10 Å", "moved_from_there_Å": 0.09, "spin_in_s,_p_and_d": {"r²SCAN": "0.004 0.001 0.000", "LAK": "0.004 0.001 0.000", "HSE06": "0.004 0.001 0.000"}, "isotropic_coupling_MHz": {"r²SCAN": 131, "LAK": 104, "HSE06": 112}, "principal_values_MHz": {"r²SCAN": [129, 129, 134], "LAK": [102, 102, 107], "HSE06": [111, 111, 116]}}, {"nucleus": "¹¹⁵In of atom 35", "neighbours": "O at 2.14, 2.14, 2.19, 2.19, 2.25 and 2.29 Å; nearest metal Ga at 3.20 Å", "from_the_defect_Å": 4.66, "in_the_perfect_film": "O at 2.11, 2.14, 2.17, 2.19, 2.25 and 2.35 Å; nearest metal Ga at 3.17 Å", "moved_from_there_Å": 0.05, "spin_in_s,_p_and_d": {"r²SCAN": "0.004 0.001 0.000", "LAK": "0.004 0.001 0.000", "HSE06": "0.004 0.001 0.000"}, "isotropic_coupling_MHz": {"r²SCAN": 127, "LAK": 102, "HSE06": 117}, "principal_values_MHz": {"r²SCAN": [126, 126, 131], "LAK": [100, 101, 106], "HSE06": [115, 115, 121]}}], "ESR_pattern's_standard_deviation_mT": {"whole": {"r²SCAN": 71.5, "LAK": 72.0, "HSE06": 72.1}, "without_the_nucleus_that_adds_most": {"r²SCAN": 29.4, "LAK": 23.9, "HSE06": 25.9}}, "run_times": ["r²SCAN single point with spin, and hyperfine couplings, in VASP (173 atoms): 1,761 s on 16 vCPUs (Intel Xeon).", "LAK single point with spin, and hyperfine couplings, in VASP (173 atoms): 2,206 s on 16 vCPUs (Intel Xeon).", "HSE06 single point with spin, and hyperfine couplings, in VASP (173 atoms): 3,629 s on 32 vCPUs (Intel Xeon)."]}